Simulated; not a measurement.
{"series": "Responses to fields and strains: ZrO2 with 2n Al on cation sites and n anion vacancies, in a cell of 32 formula units, with the dopants filling adjacent cation planes in turn, normal to the polar phase's c axis, stress-free", "what_changes": "the number n", "about": "These values are gathered from the members' own records, and the series may have further members that aren't given here. A pair of members is compared in the methods that have both. The methods disagree on it if two put it in opposite orders, each by more than any stated margin, and it's otherwise too close to tell if one is within that margin. Signs are counted likewise. A percentage is null where the mean size is within the margin. Agreement between methods doesn't show that they're right.", "quantities": [{"quantity": "the polar phase's mean static permittivity", "methods_and_checks": ["DFT, for one domain at 0 K, from structures that the learned potential PET-MAD proposed. Each functional has its own relaxations. Against measurements, the static permittivity of stress-free cells in r²SCAN+rVV10 had errors of −31 to +145% (8 values) in HfO2 and its alloys and −11 to +27% (6 values) in ZrO2 and its alloys."], "members": [{"member": "n = 0 (Zr32O64)", "r²SCAN+rVV10": 25.0, "r²SCAN": 25.8, "PBEsol": 26.4, "LDA": 24.5, "HSE06": 24.8}, {"member": "n = 1 (Zr30Al2O63)", "r²SCAN+rVV10": 25.3, "r²SCAN": 26.4, "PBEsol": 26.4, "LDA": 24.7, "HSE06": 25.0}, {"member": "n = 2 (Zr28Al4O62)", "note": "In r²SCAN+rVV10, r²SCAN and HSE06 the polar cell lies 25 to 28% of the way from the pure phase to the tetragonal phase, so its piezoelectric constants can be far from an undistorted one's.", "r²SCAN+rVV10": 26.3, "r²SCAN": 26.9, "PBEsol": 27.4, "LDA": 26.4, "HSE06": 26.2}], "agreement": {"margin": 0.3, "all methods": {"on_each_member's_sign": {"agree": 3, "disagree": 0}, "on_each_pair's_order": {"agree": 2, "disagree": 0, "too_close_to_tell": 1}}, "r²SCAN against r²SCAN+rVV10": {"on_each_member's_sign": {"agree": 3, "disagree": 0}, "on_each_pair's_order": {"agree": 2, "disagree": 0, "too_close_to_tell": 1}, "mean_difference": 0.833, "mean_absolute_difference_as_percent_of_the_mean_size": 3.3, "mean_absolute_difference_in_changes_between_members_as_percent_of_their_mean_size": 38.5}, "PBEsol against r²SCAN+rVV10": {"on_each_member's_sign": {"agree": 3, "disagree": 0}, "on_each_pair's_order": {"agree": 2, "disagree": 0, "too_close_to_tell": 1}, "mean_difference": 1.2, "mean_absolute_difference_as_percent_of_the_mean_size": 4.7, "mean_absolute_difference_in_changes_between_members_as_percent_of_their_mean_size": 23.1}, "LDA against r²SCAN+rVV10": {"on_each_member's_sign": {"agree": 3, "disagree": 0}, "on_each_pair's_order": {"agree": 2, "disagree": 0, "too_close_to_tell": 1}, "mean_difference": -0.333, "mean_absolute_difference_as_percent_of_the_mean_size": 1.6, "mean_absolute_difference_in_changes_between_members_as_percent_of_their_mean_size": 53.8}, "HSE06 against r²SCAN+rVV10": {"on_each_member's_sign": {"agree": 3, "disagree": 0}, "on_each_pair's_order": {"agree": 2, "disagree": 0, "too_close_to_tell": 1}, "mean_difference": -0.2, "mean_absolute_difference_as_percent_of_the_mean_size": 0.8, "mean_absolute_difference_in_changes_between_members_as_percent_of_their_mean_size": 15.4}}}, {"quantity": "the polar phase's e33, in C/m²", "methods_and_checks": ["DFT, for one domain at 0 K, from structures that the learned potential PET-MAD proposed. Each functional has its own relaxations. Signs are for an axis along the polarisation, as counted from the fluorite structure. This quantity wasn't checked against measurements in HfO2 or ZrO2."], "members": [{"member": "n = 0 (Zr32O64)", "r²SCAN+rVV10": -1.66, "r²SCAN": -1.48, "PBEsol": -1.56, "LDA": -1.78, "HSE06": -1.41}, {"member": "n = 1 (Zr30Al2O63)", "r²SCAN+rVV10": -1.57, "r²SCAN": -1.66, "PBEsol": -1.41, "LDA": -1.56, "HSE06": -1.44}, {"member": "n = 2 (Zr28Al4O62)", "note": "In r²SCAN+rVV10, r²SCAN and HSE06 the polar cell lies 25 to 28% of the way from the pure phase to the tetragonal phase, so its piezoelectric constants can be far from an undistorted one's.", "r²SCAN": -0.94, "PBEsol": -1.15, "LDA": -1.23, "HSE06": -1.11}]}, {"quantity": "the polar phase's d33 with its plane clamped, in pm/V", "methods_and_checks": ["DFT, for one domain at 0 K, from structures that the learned potential PET-MAD proposed. Each functional has its own relaxations. Signs are for an axis along the polarisation, as counted from the fluorite structure. This quantity wasn't checked against measurements in HfO2 or ZrO2."], "members": [{"member": "n = 0 (Zr32O64)", "r²SCAN+rVV10": -4.43, "r²SCAN": -3.9, "PBEsol": -4.29, "LDA": -4.76, "HSE06": -3.56}, {"member": "n = 1 (Zr30Al2O63)", "r²SCAN+rVV10": -4.16, "r²SCAN": -4.72, "PBEsol": -3.83, "LDA": -4.07, "HSE06": -3.78}, {"member": "n = 2 (Zr28Al4O62)", "note": "In r²SCAN+rVV10, r²SCAN and HSE06 the polar cell lies 25 to 28% of the way from the pure phase to the tetragonal phase, so its piezoelectric constants can be far from an undistorted one's. The polar phase's softest strain has a modulus of 34 GPa in r²SCAN+rVV10, 22 GPa in r²SCAN, 29 GPa in PBEsol, 42 GPa in LDA and 3 GPa in HSE06, so the constants d that involve it are uncertain.", "r²SCAN": -3.23, "PBEsol": -3.12, "LDA": -3.22, "HSE06": -14.96}]}, {"quantity": "the tetragonal phase's mean static permittivity", "methods_and_checks": ["DFT, for one domain at 0 K, from structures that the learned potential PET-MAD proposed. Each functional has its own relaxations. Against measurements, the static permittivity of stress-free cells in r²SCAN+rVV10 had errors of −31 to +145% (8 values) in HfO2 and its alloys and −11 to +27% (6 values) in ZrO2 and its alloys."], "members": [{"member": "n = 0 (Zr32O64)", "r²SCAN+rVV10": 48.7, "r²SCAN": 56.8, "PBEsol": 51.5, "LDA": 40.2, "HSE06": 52.3}, {"member": "n = 1 (Zr30Al2O63)", "r²SCAN+rVV10": 40.3, "r²SCAN": 45.2, "PBEsol": 43.9, "LDA": 36.2, "HSE06": 42.7}, {"member": "n = 2 (Zr28Al4O62)", "note": "In r²SCAN and HSE06 the tetragonal cell has distorted with the cell's own period, and only 57 to 62% of the Hf and Zr that could have eight bonds keep them. That can halve its permittivity. The other methods are in a less distorted form. In r²SCAN+rVV10 the tetragonal cell would deform if it were wholly free, so its permittivity is only that of a held cell. The other methods weren't tested for that. The tetragonal phase's atoms moved further after its cell was relaxed, which leaves a stress of 0.8 GPa in PBEsol.", "PBEsol": 40.6, "LDA": 44.0, "HSE06": 28.6}]}, {"quantity": "the monoclinic phase's mean static permittivity", "methods_and_checks": ["DFT, for one domain at 0 K, from structures that the learned potential PET-MAD proposed. Each functional has its own relaxations. Against measurements, the static permittivity of stress-free cells in r²SCAN+rVV10 had errors of −31 to +145% (8 values) in HfO2 and its alloys and −11 to +27% (6 values) in ZrO2 and its alloys."], "members": [{"member": "n = 0 (Zr32O64)", "r²SCAN+rVV10": 19.8, "r²SCAN": 20.1, "PBEsol": 20.6, "LDA": 19.5, "HSE06": 19.2}, {"member": "n = 1 (Zr30Al2O63)", "r²SCAN+rVV10": 19.4, "r²SCAN": 19.5, "PBEsol": 20.5, "LDA": 20.0, "HSE06": 18.7}, {"member": "n = 2 (Zr28Al4O62)", "note": "In r²SCAN+rVV10, r²SCAN and HSE06 the monoclinic cell lies 26 to 28% of the way from the pure phase to the tetragonal phase, so its permittivity can be far from an undistorted one's.", "r²SCAN+rVV10": 19.0, "r²SCAN": 19.3, "PBEsol": 19.6, "LDA": 18.6, "HSE06": 18.6}], "agreement": {"margin": 0.2, "all methods": {"on_each_member's_sign": {"agree": 3, "disagree": 0}, "on_each_pair's_order": {"agree": 1, "disagree": 1, "too_close_to_tell": 1}}, "r²SCAN against r²SCAN+rVV10": {"on_each_member's_sign": {"agree": 3, "disagree": 0}, "on_each_pair's_order": {"agree": 2, "disagree": 0, "too_close_to_tell": 1}, "mean_difference": 0.233, "mean_absolute_difference_as_percent_of_the_mean_size": 1.2, "mean_absolute_difference_in_changes_between_members_as_percent_of_their_mean_size": 25.0}, "PBEsol against r²SCAN+rVV10": {"on_each_member's_sign": {"agree": 3, "disagree": 0}, "on_each_pair's_order": {"agree": 2, "disagree": 0, "too_close_to_tell": 1}, "mean_difference": 0.833, "mean_absolute_difference_as_percent_of_the_mean_size": 4.3, "mean_absolute_difference_in_changes_between_members_as_percent_of_their_mean_size": 62.5}, "LDA against r²SCAN+rVV10": {"on_each_member's_sign": {"agree": 3, "disagree": 0}, "on_each_pair's_order": {"agree": 2, "disagree": 1}, "mean_difference": -0.0333, "mean_absolute_difference_as_percent_of_the_mean_size": 2.2, "mean_absolute_difference_in_changes_between_members_as_percent_of_their_mean_size": 125.0}, "HSE06 against r²SCAN+rVV10": {"on_each_member's_sign": {"agree": 3, "disagree": 0}, "on_each_pair's_order": {"agree": 2, "disagree": 0, "too_close_to_tell": 1}, "mean_difference": -0.567, "mean_absolute_difference_as_percent_of_the_mean_size": 2.9, "mean_absolute_difference_in_changes_between_members_as_percent_of_their_mean_size": 37.5}}}]}